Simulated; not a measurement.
{"formula": "CuMg(SeO3)2", "space_group": "C2/m", "property": "relaxed structure and formation energy", "method": {"name": "r²SCAN", "program": "dft", "known_error": "On oxides and halides in our tests, it missed measured formation enthalpies by 0.07 eV per atom and volumes by 1% on average. Its competing phases and elements may have used any of our builds. Put on one zero, their energies agreed within 0.13 meV per atom in nine of ten, but about one magnetic run in fifty ended in another state."}, "notes": ["A learned potential took the relaxation's first steps, and DFT finished it. No distortion of lower symmetry was looked for, except any that an order of spins or orbitals brings, so the crystal may be unstable against one.", "The hull is built from a list of measured and predicted phases of these elements, in the same method. Most of those were relaxed by a learned potential and then loosely by DFT, which in a few left the potential's cell as it was.", "In our tests the cohesive energies of 22 transition metals missed by 0.4 eV per atom on average, and a compound carries its elements' errors in proportion.", "A label such as O1 counts that element's sites, in the structure's order.", "Through its 4 O, Cu shares edges with 2 Mg, and corners with 4 Se. Through its 6 O, Mg shares edges with 2 Cu, and corners with 6 Se. Through its 3 O, Se shares corners with 2 Cu and 3 Mg.", "The formation energy is relative to fcc Cu, hcp Mg, trigonal Se and O₂ molecules.", "Our list of phases has no other structure of this formula, so none was compared.", "r²SCAN binds monovalent Cu in oxides too weakly against divalent Cu and the metal, by about 0.1 eV for each Cu atom in our test against measurement. So it makes Cu₂O unstable against CuO and Cu, though the real one is stable.", "Its gap is called direct or indirect in the zone of the magnetic cell, which is twice as large as the crystal's primitive cell and folds its bands.", "r²SCAN can choose the wrong magnetic order, or give one to a crystal that really has none."], "caution": "Some of these results are doubtful; see the notes after them.", "structure": {"cell": {"a": 8.3, "b": 5.286, "c": 6.196, "beta": 93.5}, "sites": [["Cu", "2a", 0, 0, 0], ["Mg", "2c", 0, 0, 0.5], ["Se", "4i", 0.3442, 0, 0.7939], ["O", "4i", 0.2435, 0, 0.5587], ["O", "8j", 0.0221, 0.2484, 0.2308]], "relaxed_in": "r²SCAN", "before_relaxation": {"source": "a calculated one from the Open Quantum Materials Database", "space_group": "C2/m", "cell": {"a": 7.994, "b": 5.312, "c": 6.227, "beta": 93.01}, "sites": [["Cu", "2a", 0, 0, 0], ["Mg", "2c", 0, 0, 0.5], ["Se", "4i", 0.3456, 0, 0.7893], ["O", "4i", 0.2518, 0, 0.545], ["O", "8j", 0.0116, 0.2475, 0.2292]]}}, "values": {"formation_energy_eV_per_atom": -1.252, "energy_above_hull_meV_per_atom": 38, "cohesive_energy_eV_per_atom": 4.02, "band_gap_eV": 1.77, "gap_is_direct": false, "least_direct_gap_eV": 1.82, "density_g_per_cm3": 4.18, "volume_Å3_per_atom": 13.57, "magnetic_order": "antiferromagnetic", "kind_of_order_is_decided_in_this_method": true, "net_moment_μB_per_formula_unit": 0.0, "dimensions_of_bonding": 3, "is_polar": false, "nearest_neighbours_Å": {"Se–O": 1.63, "Cu–O": 1.94, "Mg–O": 2.03}, "neighbours": {"Cu": "4 O at 1.94 Å [CuO₄ square, angles 85 to 95°]", "Mg": "6 O (2 at 2.03 and 4 at 2.14 Å) [MgO₆ octahedron, angles 76 to 104°]", "Se": "3 O (1 at 1.63 and 2 at 1.74 Å) [SeO₃ trigonal pyramid]", "O1": "1 Se at 1.63 Å and 1 Mg at 2.03 Å", "O2": "1 Se at 1.74 Å, 1 Cu at 1.94 Å and 1 Mg at 2.14 Å"}, "shortest_distances_of_other_pairs_Å": {"Cu–Mg": 3.1}, "lowest_mixture_of_other_formulas": [{"formula": "CuSeO3", "space_group": "Pbca", "share_of_atoms": 0.5, "formation_energy_eV_per_atom": -0.789, "structure_is_from": "the Materials Project"}, {"formula": "MgSeO3", "space_group": "C2/c", "share_of_atoms": 0.5, "formation_energy_eV_per_atom": -1.79, "structure_is_by_analogy": true}], "energy_above_that_mixture_meV_per_atom": 38}, "notes_on_the_results": {"notes": ["Without a U, the gap in r²SCAN of a compound with moments on an open d shell can be several times too narrow."]}, "run_times": {"relaxation_and_ground_state": ["The learned potential PET-MAD, first guess at the structure, which DFT may not use (10 atoms): 26 s on 4 vCPUs (AMD EPYC).", "r²SCAN single point, 10 runs: from 9 s (10 atoms, 75 k-points, light settings) to 17 s (20 atoms, 36 k-points, spin-polarised, light settings) on 4 vCPUs (AMD EPYC), summing to 2.1 min.", "r²SCAN single point, 5 runs (spin-polarised): from 10 s (10 atoms, 288 k-points) to 21 s (20 atoms, 144 k-points) on 16 vCPUs (AMD EPYC), summing to 73 s.", "r²SCAN relaxation, 2 runs (spin-polarised, 6 steps): 11 s (10 atoms, 75 k-points) and 40 s (20 atoms, 144 k-points) on 16 vCPUs (AMD EPYC).", "r²SCAN single point with band energies, 3 runs (20 atoms, 144 k-points, spin-polarised): from 25 s (bands at 15 k-points) to 40 s (bands at 170 k-points) on 16 vCPUs (AMD EPYC), summing to 1.7 min.", "Together these used 70 vCPU-minutes."]}}